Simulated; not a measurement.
{"formula": "MgZnSe2", "space_group": "P-4m2", "property": "point defect", "of": {"defect": "F on Se's site"}, "method": {"name": "HSE06 supercell at one k-point, with the atoms relaxed from where r²SCAN+rVV10 left them after a search in PBEsol, and corrected for its size, with r²SCAN+rVV10's changes of energy in a larger supercell of 96 atoms", "program": "VASP 6.6.1, with our DFT code for the band gap and the permittivities, and pydefect 0.10.1 for the correction", "known_error": "Twenty donors' levels were 0.13 eV from measured ones on average, but the eight deeper than 0.1 eV were 0.3 off and the worst 1.2; those tests had no larger supercell and no relaxation in the hybrid."}, "notes": ["Charges from +1 to −1 were calculated, in a supercell of 48 atoms whose images lie 10.8 Å apart. There, at one mean-value k-point, away from Γ, VASP relaxed eleven defect structures with PBEsol, and then, with r²SCAN+rVV10, the best at each charge that the defect held. A relaxation stops, often at its first step in the second functional, once it is predicted to gain under 4 meV more in the first or 8 meV in the second, and that gain is counted. One that runs out of steps may have up to 50 meV left. The size correction (after Kumagai and Oba) uses a static permittivity of 7.8 to 8.1 by axis.", "Only the nearest neighbours are listed, so longer bonds may be left out.", "The remaining notes are on the crystal's structure and ground state.", "The gap in r²SCAN+rVV10 is typically 20 to 30% too narrow, by our tests."], "caution": "Some of these results are doubtful; see the notes after them.", "structure": {"cell": {"a": 4.08, "c": 5.817}, "sites": [["Mg", "1a", 0, 0, 0], ["Zn", "1c", 0.5, 0.5, 0.5], ["Se", "2g", 0, 0.5, 0.2629]], "relaxed_in": "r²SCAN+rVV10", "starting_structure": "an ordered model of a disordered alloy, made by putting other elements into a structure from the Materials Project or the Crystallography Open Database and relaxing it with the learned potential PET-OMat"}, "values": {"host_band_gap_eV": 2.94, "stable_charges": [1, -1], "transition_levels": [{"charges": "+1/-1", "above_valence_band_eV": 2.54, "below_conduction_band_eV": 0.4}]}, "ground_state": {"method": "r²SCAN+rVV10", "program": "our DFT code", "energy_above_hull_meV_per_atom": 30, "magnetic_order": "none"}, "notes_on_the_results": {"notes": ["VASP then relaxed the perfect cell and four of the defect's structures in HSE06, on the same lattice but without dispersion forces. The perfect cell's atoms moved by up to 0.01 Å, which gained 0.00 eV, and the defect's structures were given the same moves beforehand. The valence-band top is the perfect cell's highest level, moved by r²SCAN's step from its k-point to the true top, and the gap of 2.9 eV is HSE06's by our DFT code.", "With r²SCAN+rVV10, VASP also relaxed the states that are stable or nearly so in a larger supercell, of 96 atoms whose images lie 14.2 Å apart, and corrected them likewise. That changed their energies by +0.04 eV at +1, +0.05 eV at 0 and +0.08 eV at −1. HSE06 wasn't run in that cell, and its energies at those charges are given the same changes.", "As the Fermi level rises through the gap, the defect's charge goes from +1 to −1. (+1/−1) lies 2.54 eV above the valence-band top and 0.40 eV below the conduction-band bottom. It takes more than one electron at once (negative U), and there the charge 0 lies 0.36 eV higher by a hydrogen-like estimate.", "Counting from the valence-band top, the study from r²SCAN+rVV10's energies, in the same gap, has (+1/−1) at 2.38 eV.", "At a charge of +1, it has 2 Mg at 1.90 Å, where Se had 2 Zn at 2.47 Å and 2 Mg at 2.54 Å, and lies 0.9 Å off the site. At a charge of −1, it has 2 Mg at 1.88 Å, where Se had 2 Zn at 2.47 Å and 2 Mg at 2.54 Å, and lies 1.4 Å off the site, and 2 Zn atoms have moved 0.8 Å towards the defect's site.", "The defect's own relaxation in HSE06 gained 0.01 eV at +1, 0.01 eV at 0 and 0.01 eV at −1.", "HSE06 often makes so wide a gap too narrow, by a few tenths of an eV or, in the widest, by over 2 eV, so levels may lie further from one edge or both than is given, and one just inside the true gap may be missed.", "The remaining notes are on the crystal's structure and ground state.", "Another structure of this formula, one from Alexandria in space group Pna2_1, lies 6 meV per atom below the crystal."]}, "run_times": {"this_property": ["Our DFT code, r²SCAN single point, 2 runs (4 atoms): 5 s (96 k-points) and 6 s (392 k-points) on 4 vCPUs (AMD EPYC).", "Our DFT code, r²SCAN single point with band energies, 3 runs (4 atoms): from 4 s (96 k-points, bands at 3 k-points) to 8 s (96 k-points, bands at 78 k-points) on 4 vCPUs (AMD EPYC), summing to 17 s.", "Our DFT code, HSE06 single point with band energies (4 atoms, 108 k-points, bands at 1 k-point): 15 s on 16 vCPUs (AMD EPYC).", "Our DFT code, r²SCAN DFPT Γ-point phonons, permittivity and Born charges with their ground state (4 atoms, 150 k-points, further k-points of its own for the field's response): 31 s on 4 vCPUs (AMD EPYC).", "pydefect, finite-size charge corrections, 21 runs: 1 to 2 s each on 4 vCPUs, summing to 41 s.", "Its runs, timed or not, include those on the perfect crystal, and the semilocal search for the defect's structures."]}}